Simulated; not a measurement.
{"formula": "GaF3", "space_group": "R-3c", "property": "relaxed structure and ground state", "method": {"name": "optB86b-vdW", "program": "VASP 6.6.1", "in_general": "The crystal is relaxed with density functional theory in VASP, a plane-wave PAW code, using optB86b-vdW, a nonlocal van der Waals functional, with spin. DFT starts from a learned potential's guess (PET-MAD or PET-OMat) where that lies near the starting structure, and from the starting structure too where the guess goes far. A few collinear magnetic orders are tried wherever a moment survives, and the relaxation keeps the starting symmetry unless such an order lowers it. All this is at 0 K, for perfectly ordered crystals, without zero-point energy, spin–orbit coupling or a Hubbard U. VASP gives the energies, forces and stresses, and our own optimiser moves the atoms and the cell, with the stress corrected for the finite cutoff."}, "values": {"volume_Å3_per_atom": 11.51, "density_g_per_cm3": 4.57, "formation_energy_eV_per_atom": -2.702, "band_gap_eV": 4.98, "least_direct_gap_eV": 5.03, "magnetic_order": "none"}, "structure": {"cell": {"a": 4.903, "c": 13.266}, "sites": [["Ga", "6b", 0, 0, 0], ["F", "18e", 0.3652, 0, 0.25]], "relaxed_in": "optB86b-vdW", "starting_structure": "a measured one from the Crystallography Open Database", "before_relaxation": {"space_group": "R-3c", "cell": {"a": 5.012, "c": 12.99}, "sites": [["Ga", "6b", 0, 0, 0], ["F", "18e", 0.3924, 0, 0.25]]}}, "measured": ["Measured at an unlisted temperature: a = 5.012 Å and c = 12.990 Å (Zeitschrift für Kristallographie - New Crystal Structures 216, 18, 2001; COD 8100893). The relaxed volume is 2.3% smaller. In the measured cell, the relaxed fractional coordinates put every atom within 0.14 Å of its measured place."], "notes_on_the_results": {"notes": ["Relaxed GaF₃: space group R-3c, 8 atoms in the primitive cell, 11.51 Å³ per atom, 4.57 g/cm³", "Neighbours: Ga has 6 F at 1.91 Å [GaF₆ octahedron]. F has 2 Ga at 1.91 Å (140° apart). The shortest Ga–Ga distance is 3.59 Å.", "Formation energy: −2.702 eV per atom, from α-Ga (space group Cmce) and F₂ molecules.", "Magnetism: no moments survive from a start with parallel spins.", "Band gap (optB86b-vdW): 4.98 eV, indirect, from a point near k = (0.13, 0.13, 0) to Γ. The least direct gap is 5.03 eV, at Γ. Here k is in the reciprocal axes of the conventional cell."]}, "run_times": {"this_calculation": ["VASP, optB86b-vdW single point, 2 runs (8 atoms): 15 s (4×4×4 k-mesh, spin-polarised, light settings) and 36 s (6×6×6 k-mesh) on 16 vCPUs (AMD EPYC).", "The learned potential PET-OMat, finite-difference Hessian to precondition DFT's relaxation (8 atoms): 13 s on 4 vCPUs (AMD EPYC).", "VASP, optB86b-vdW relaxation (8 atoms, 4×4×4 k-mesh, 3 steps): 28 s on 16 vCPUs (AMD EPYC).", "VASP, optB86b-vdW single point with band energies (8 atoms, 100 k-points, bands at 113 k-points): 47 s on 16 vCPUs (Intel Xeon).", "Together these used 34 vCPU-minutes."]}}